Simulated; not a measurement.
{"formula": "BaLaBi2S6", "space_group": "P2_1/c", "property": "surface energy and band edges", "of": {"face": "(0 0 1)", "termination": "Bi (out of BiS), with S at 1.33 Å, S (out of BiS) at 1.59 Å, Ba at 2.13 Å, S at 2.77 Å, LaS at 3.42 Å, S at 4.10 Å, Bi at 4.44 Å, S at 4.60 Å, S at 5.26 Å, Bi at 5.42 Å, S at 5.76 Å, LaS at 6.44 Å, S at 7.09 Å, Ba at 7.73 Å and BiS at 8.25 Å beneath it as cut"}, "method": {"name": "r²SCAN+rVV10 on a slab, with HSE06 for the band edges that are marked so", "program": "dft", "known_error": "In our tests on ten faces, ionisation energies were on average 0.4 eV off in HSE06 and 0.8 in r²SCAN, and up to 1.1 and 1.7 too low (MgO), and seven faces' affinities 0.3 and 0.4 eV off on average, and up to 0.9 and 1.2; the surface energy is untested."}, "notes": ["The band edges given are the crystal's own.", "The surface stress is rough: in our test on one face of a metal, it went from 0.8 to 1.9 N/m with the mesh and the thickness.", "The cut isn't flat, but goes round some atoms.", "The cut breaks 9.7 Ba–S (3.26 to 3.34 Å) and 9.7 Bi–S (2.77 to 3.10 Å) bonds per nm², for the two new faces together.", "The slab is bare and stoichiometric. A learned potential (PET-OMat) chose its cut and starting positions, from which r²SCAN+rVV10 relaxed it, with its middle held. A reconstruction may have been missed.", "The remaining notes are on the crystal's structure and ground state.", "Without spin–orbit coupling, the gap in r²SCAN+rVV10 of a compound of Pb, Bi or Po can be far wider than the real one, as it is in PbTe and Bi₂Te₃.", "With spin–orbit coupling a gap in r²SCAN+rVV10 is usually too narrow, so it needn't be nearer the real one than the gap without."], "caution": "Some of these results are doubtful; see the notes after them.", "values": {"surface_energy_J_per_m2": 0.83, "ionisation_energy_eV": 4.01, "electron_affinity_eV": 3.1, "ionisation_energy_hse06_eV": 4.1, "electron_affinity_hse06_eV": 2.76, "work_function_eV": 4.08, "gap_at_face_eV": 0.0, "tensile_surface_stress_averaged_over_directions_N_per_m": 0.7, "outer_atoms_move_out_from_slab_middle_A": {"Bi": 0.05}}, "structure": {"cell": {"a": 4.195, "b": 14.813, "c": 16.474, "beta": 92.64}, "sites": [["Ba", "4e", 0.2454, 0.2116, 0.3301], ["La", "4e", 0.2045, 0.1265, 0.5938], ["Bi", "4e", 0.2387, 0.6265, 0.47], ["Bi", "4e", 0.2597, 0.5207, 0.7003], ["S", "4e", 0.1811, 0.5383, 0.2029], ["S", "4e", 0.205, 0.084, 0.9104], ["S", "4e", 0.2504, 0.1689, 0.1311], ["S", "4e", 0.266, 0.7086, 0.0201], ["S", "4e", 0.2759, 0.6731, 0.7812], ["S", "4e", 0.3411, 0.0123, 0.4495]], "relaxed_in": "r²SCAN+rVV10", "starting_structure": "a calculated one from the Materials Project", "slab": {"atoms": 80, "thickness_A": 32.9, "surface_cell": {"a": 4.2, "b": 14.81, "gamma": 90.0}}}, "ground_state": {"method": "r²SCAN+rVV10", "program": "dft", "energy_above_hull_meV_per_atom": 0, "magnetic_order": "none"}, "notes_on_the_results": {"notes": ["Relaxing moves S atoms by up to 1.3 Å, so the values are of a face that has rearranged, and may no longer end as it was cut.", "The face has states of its own at the Fermi level. Moments or a larger reconstruction could open a gap and lower the energy.", "HSE06 was run on a mesh that is coarse for a slab with no gap, so its band edges are less sure.", "The values leave out spin–orbit coupling, which takes the crystal's gap from 0.91 to 0.61 eV, and can move both band edges.", "The remaining notes are on the crystal's structure and ground state.", "The ground state's band edges weren't searched for again with spin–orbit coupling, so its gap with that may be too wide."]}, "run_times": {"this_property": ["The learned potential PET-OMat, first guess at the structure, which DFT may not use (40 atoms): 14 s on 4 vCPUs (AMD EPYC).", "The learned potential PET-OMat, screening and relaxations of candidate slabs, 3 runs (at most 128 atoms): from 61 s (1 face) to 5.9 min (11 faces) on 16 vCPUs (AMD EPYC), summing to 8.5 min.", "r²SCAN+rVV10 single point, 20 runs: from 11 s (40 atoms, 4 k-points, cell with vacuum) to 7.6 min (80 atoms, 52 k-points, cell with vacuum) on 16 vCPUs, summing to 33 min.", "r²SCAN+rVV10 relaxation in a fixed cell, 10 runs (cell with vacuum): from 50 s (40 atoms, 6 k-points, 8 steps) to 4.6 min (80 atoms, 27 k-points, 7 steps) on 16 vCPUs, summing to 22 min.", "r²SCAN+rVV10 single point with band energies, 4 runs: from 12 s (40 atoms, 24 k-points, bands at 1 k-point) to 4.8 min (80 atoms, 14 k-points, bands at 26 k-points, cell with vacuum) on 16 vCPUs (Intel Xeon), summing to 12 min.", "HSE06 single point with band energies (40 atoms, 6 k-points, bands at 4 k-points): 38 s on 32 vCPUs (Intel Xeon).", "HSE06 single point, 4 runs (40 atoms, cell with vacuum): from 2.0 min (4 k-points) to 3.6 min (10 k-points) on 16 vCPUs (Intel Xeon), summing to 11 min.", "Together these used 23 vCPU-hours.", "These runs were for 5 cuts of its faces together."]}}